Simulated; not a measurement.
{"material": "amorphous Sb₄₂Se₅₈", "family": "selector and phase-change alloys", "design": {"base": "Se", "second": "Sb", "second_percent": 42, "third": null, "third_percent": 0, "fourth": null, "fourth_percent": 0}, "nominal_atomic_percent": {"Sb": 42.0, "Se": 58.0}, "method": "One cell of this glass, which learned potentials quenched from the melt and DFT then relaxed. One cell's values scatter about the glass's. The melts were cooled under a load, which was chosen to bring six trial glasses near their measured densities. So fast a quench leaves more disorder than a real glass has, and the composition may really crystallise or unmix. VASP then calculated the cells in r²SCAN+rVV10 at one k-point, without spin. A cell counts as relaxed if no force is over 0.15 eV/Å. A learned potential proposes how the ions follow a strain or a field, and directions in which it slides are pinned. That can leave one cell's modulus a fifth too high. The moduli are Voigt's averages, an upper bound. Neighbours are counted within 0.4 Å of the sum of their covalent radii but not across four-membered rings, and their means are over the atoms. The mean bond length averages each kind of bond's median. The formation energy is from the elements' crystals and molecules, whose runs had their own cutoff and k-meshes, with no correction. The electrons' responses are plain r²SCAN's. The spectrum is of independent electrons on a finer mesh, with the empty bands raised by HSE06's shift. Tauc's line is fitted where α is 100,000 to 400,000 per cm. The index is at 1550 nm, from that spectrum alone. The index leaves out the defects' absorption, below the Tauc gap or under 0.25 eV in r²SCAN. A nearly gapless cell's index can be a fifth from the others'.", "check_against_measurements": {"summary": "Against measurements on chalcogenide films and glasses, this method's mean error, and its root-mean-square error in a change, were: density 3% low and 4% (32 cases, and 1 with no value); Young's modulus 14% low and 20% (32 cases); index 7% high and 11% (18 cases); dielectric constant κ 4% high and 24% (8 cases, and 2 with no value); Tauc gap 22% low and 29% (27 cases). Over amorphous materials of all sorts, they were 1% high and 2% for 50 bond lengths, and 1% high and 13% for 53 coordination numbers. Between like materials the Tauc gap did no better than predicting no change. There were too few cases to judge dielectric constant κ. No formation energy or thermal conductivity was compared.", "properties": {"density": {"bar": "met", "least_change_taken_as_resolved": "10%"}, "Young's modulus": {"bar": "missed, with an error in a change of 20%, against a bar of 13% and 44% for predicting no change", "least_change_taken_as_resolved": "22%"}, "refractive index": {"bar": "missed, with an error in a change of 11%, against a bar of 3.5% and 22% for predicting no change", "least_change_taken_as_resolved": "13%"}, "mean bond length": {"bar": "missed, with an error in a change of 2.7% among films, against a bar of 2% and 22% for predicting no change", "least_change_taken_as_resolved": "4%"}, "mean coordination number": {"bar": "missed, with an error in a change of 13% (15% among films), against a bar of 10% and 69% for predicting no change", "least_change_taken_as_resolved": "17%"}}, "failed": {"Tauc gap, between like materials": "an error in a change of 29%, against a bar of 9% and 24% for predicting no change"}}, "atoms_in_the_cell": {"Sb": 42, "Se": 58}, "density_g_per_cm3": 5.196, "youngs_modulus_gpa": 20.242, "mean_coordination": 2.56, "mean_bond_length_angstrom": 2.651, "formation_energy_ev_per_atom": -0.178, "static_dielectric_constant": 26.301, "refractive_index": 3.33, "tauc_gap_ev": 1.427, "bulk_modulus_gpa": 16.461, "shear_modulus_gpa": 7.815, "electronic_dielectric_constant": 10.951, "hse06_gap_between_levels_at_gamma_ev": 0.787, "failures": [], "structure_from_the_learned_potential": {"cubic_cell_side_angstrom": 14.539, "positions_angstrom": {"Sb": [[5.328, 13.107, 4.474], [14.493, 1.97, 13.8], [13.482, 10.301, 9.642], [9.777, 0.928, 3.073], [12.582, 5.072, 12.757], [0.384, 3.238, 11.09], [1.292, 1.591, 1.904], [1.013, 1.909, 7.299], [9.434, 7.019, 7.397], [1.228, 7.083, 10.13], [11.859, 0.642, 14.086], [0.948, 11.066, 13.288], [2.33, 5.139, 5.546], [12.018, 2.15, 7.061], [5.362, 5.473, 0.374], [2.464, 13.97, 4.454], [13.462, 3.76, 4.03], [6.579, 3.572, 3.879], [4.571, 3.633, 11.665], [3.454, 10.49, 8.129], [6.84, 0.324, 11.149], [4.896, 6.971, 8.325], [9.163, 10.556, 4.891], [10.018, 4.484, 1.419], [8.789, 7.166, 13.235], [12.55, 7.876, 13.62], [0.656, 6.731, 2.167], [11.531, 13.532, 9.466], [12.85, 10.153, 4.471], [4.669, 14.224, 8.29], [6.023, 11.154, 1.525], [6.709, 11.025, 11.42], [3.948, 14.322, 14.495], [8.296, 1.296, 7.974], [10.29, 10.893, 12.36], [6.508, 7.151, 4.447], [11.082, 11.889, 1.429], [8.286, 4.279, 10.243], [3.88, 8.611, 13.28], [1.764, 10.307, 2.721], [13.016, 7.38, 7.25], [1.427, 13.962, 10.41]], "Se": [[0.382, 9.074, 7.672], [5.896, 13.808, 1.922], [11.753, 2.094, 1.75], [8.284, 10.213, 2.467], [8.197, 2.548, 1.695], [5.588, 11.931, 7.399], [8.971, 11.055, 10.125], [9.218, 1.16, 10.626], [11.028, 9.018, 7.958], [2.525, 1.942, 10.308], [3.564, 11.186, 13.76], [11.003, 3.371, 4.834], [12.426, 12.254, 11.754], [13.791, 0.766, 5.689], [10.132, 4.207, 13.362], [4.717, 10.654, 3.725], [10.355, 0.125, 6.851], [1.341, 14.05, 12.993], [2.039, 4.629, 2.906], [1.317, 11.655, 4.887], [2.017, 13.535, 1.609], [5.242, 5.314, 5.805], [11.076, 8.509, 11.567], [7.077, 1.52, 5.258], [8.442, 5.382, 4.404], [4.271, 7.704, 1.179], [1.412, 5.376, 12.17], [1.289, 8.408, 13.443], [12.987, 1.061, 9.798], [13.383, 6.148, 9.538], [5.903, 3.53, 9.418], [10.484, 7.796, 0.608], [2.709, 5.49, 8.657], [7.538, 8.584, 6.436], [7.746, 6.3, 1.049], [9.193, 3.722, 7.861], [3.964, 13.154, 10.532], [2.249, 13.913, 7.281], [9.365, 13.797, 1.037], [3.059, 2.652, 5.865], [5.829, 5.937, 12.389], [3.962, 8.557, 6.468], [12.939, 6.243, 3.401], [13.151, 13.34, 0.802], [13.648, 9.934, 2.034], [6.138, 1.983, 13.03], [7.298, 13.055, 12.964], [13.245, 12.219, 7.953], [7.31, 9.456, 13.454], [1.282, 11.007, 10.674], [14.313, 4.441, 6.429], [4.351, 8.966, 10.033], [8.214, 6.898, 9.684], [10.703, 8.63, 4.159], [13.756, 4.329, 0.372], [3.596, 2.188, 0.913], [1.613, 8.157, 4.152], [11.347, 12.337, 4.038]]}}, "structure_relaxed_by_dft": {"cubic_cell_side_angstrom": 14.578, "positions_angstrom": {"Sb": [[5.743, 13.307, 4.702], [0.673, 2.376, 13.918], [13.321, 10.344, 9.79], [9.911, 0.985, 2.678], [12.642, 5.219, 12.64], [0.332, 3.256, 10.831], [1.203, 2.162, 2.384], [0.992, 1.904, 7.382], [9.336, 7.0, 7.508], [1.121, 7.141, 9.977], [12.629, 0.998, 14.082], [1.006, 10.986, 13.329], [2.245, 5.158, 5.64], [11.934, 2.133, 7.323], [5.407, 5.341, 0.345], [2.811, 13.844, 4.119], [13.353, 3.501, 4.196], [6.694, 3.583, 3.778], [4.383, 3.528, 11.836], [3.256, 10.442, 7.995], [6.638, 0.233, 11.255], [4.819, 6.968, 8.184], [9.556, 10.847, 4.436], [9.961, 4.75, 1.356], [8.717, 7.187, 13.186], [12.477, 8.026, 13.523], [0.157, 6.659, 2.124], [11.323, 13.591, 9.63], [13.358, 10.257, 4.403], [4.385, 14.228, 8.27], [6.292, 11.302, 1.678], [6.528, 10.952, 11.421], [4.242, 14.293, 0.32], [8.137, 1.25, 8.091], [10.045, 10.958, 12.43], [6.511, 7.133, 4.527], [11.575, 12.263, 1.2], [8.053, 4.232, 10.353], [3.735, 8.344, 13.156], [2.092, 9.927, 3.072], [12.861, 7.505, 7.215], [1.521, 14.075, 10.786]], "Se": [[0.124, 9.279, 7.677], [6.552, 13.871, 2.186], [11.853, 2.424, 1.6], [8.725, 10.384, 2.034], [8.199, 2.659, 1.522], [5.392, 11.973, 7.385], [8.816, 11.122, 10.136], [9.001, 1.177, 10.704], [10.862, 9.056, 7.975], [2.606, 1.929, 10.269], [3.616, 10.941, 13.553], [10.894, 3.173, 4.914], [12.254, 12.236, 11.927], [13.689, 0.838, 5.815], [10.2, 4.429, 13.284], [5.514, 10.767, 4.08], [10.264, 0.097, 7.045], [1.741, 14.16, 13.369], [1.912, 4.704, 2.75], [1.872, 11.547, 5.097], [2.928, 12.576, 1.856], [5.223, 5.234, 5.8], [10.824, 8.537, 11.573], [7.279, 1.562, 5.136], [8.504, 5.412, 4.418], [4.09, 7.486, 1.033], [1.519, 5.371, 11.894], [1.104, 8.332, 13.369], [12.878, 1.048, 9.82], [13.257, 6.285, 9.514], [5.657, 3.467, 9.555], [10.485, 7.729, 0.569], [2.586, 5.469, 8.456], [7.591, 8.58, 6.412], [7.672, 6.432, 1.064], [8.937, 3.696, 7.929], [3.882, 12.957, 10.476], [1.983, 13.93, 7.366], [9.835, 14.034, 0.48], [2.972, 2.656, 5.836], [5.866, 5.795, 12.423], [3.857, 8.533, 6.316], [12.585, 5.898, 3.308], [13.674, 13.804, 1.048], [14.26, 10.326, 1.945], [5.972, 1.841, 13.169], [7.172, 12.963, 13.01], [12.909, 12.21, 8.068], [7.066, 9.388, 13.446], [1.119, 11.076, 10.699], [14.268, 4.49, 6.478], [4.154, 8.923, 9.934], [8.038, 6.855, 9.773], [11.187, 8.841, 4.061], [13.861, 4.552, 0.226], [3.781, 1.701, 1.962], [0.65, 8.097, 4.476], [11.52, 12.608, 3.823]]}}, "run_times": ["melt and quench on a learned NEP in LAMMPS, and an anneal on PET-MAD-S 1.6, 6 runs (100 atoms): 662 to 913 s each on 4 vCPUs (Intel Xeon).", "r²SCAN+rVV10 relaxation in VASP, 5 runs (100 atoms): 986 to 2,058 s each on 16 vCPUs (AMD EPYC, Intel Xeon).", "r²SCAN response to a field in VASP, 4 runs (100 atoms): 1,346 to 2,521 s each on 16 vCPUs (AMD EPYC, Intel Xeon).", "r²SCAN+rVV10 force constants in VASP, 4 runs (100 atoms): 414 to 685 s each on 16 vCPUs (AMD EPYC, Intel Xeon).", "r²SCAN+rVV10 elastic constants in VASP, 5 runs (100 atoms): 738 to 997 s each on 16 vCPUs (AMD EPYC, Intel Xeon).", "HSE06 levels in VASP, 4 runs (100 atoms): 168 to 626 s each on 16 vCPUs (AMD EPYC, Intel Xeon).", "r²SCAN optical spectrum in VASP, 4 runs (100 atoms): 338 to 1,038 s each on 16 vCPUs (AMD EPYC, Intel Xeon)."]}